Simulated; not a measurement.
{"formula": "C6H26As2Mn3N8S6", "space_group": "P-1", "property": "electronic permittivity and Born charges", "method": {"name": "HSE06 perturbation theory, with the ions held, on the structure from r²SCAN+rVV10, in its magnetic order", "program": "dft", "known_error": "In our tests of HSE06 on 15 magnetic insulators, beside four in which it gave no value or didn't finish, the electronic permittivity was typically 6% from the measured one, and no crystal's mean error was much over 10%, except in two compounds of Eu, whose values were 20 and 51% too high, but no tested crystal was molecular or hydrogen-bonded."}, "notes": ["The indices and the reflectance, at normal incidence, hold well below the gap and above the vibrations, and the polarisability is by Clausius and Mossotti's relation. A single permittivity is a mean over directions, and the single index and the reflectance follow from the mean electronic permittivity. The principal indices are listed lowest first, and the birefringence is their spread.", "Tensors have x along a and y in the plane of a and b, and a Born tensor is that of the atom at its site's listed position, with a row for each direction of the field. An element's sites are numbered in the structure's order.", "The structure's stability wasn't tested in HSE06.", "The remaining notes are on the crystal's structure and ground state.", "Without a U, the gap in r²SCAN+rVV10 of a compound with moments on an open d shell can be several times too narrow.", "r²SCAN+rVV10 can choose the wrong magnetic order, or give one to a crystal that really has none."], "caution": "The crystal's structure or ground state is in some doubt; see the notes after the results.", "values": {"electronic_permittivity": 3.57, "refractive_index": 1.89, "principal_refractive_indices": [1.817, 1.9, 1.947], "birefringence": 0.131, "reflectance_below_the_gap": 0.095, "electronic_polarisability_Å3_per_formula_unit": 59.3, "electronic_permittivity_tensor": [[3.34, 0, -0.11], [0, 3.76, 0.07], [-0.11, 0.07, 3.6]], "born_charges_e": [{"site": "Mn1", "mean": 2.0, "tensor": [[2.57, 0.36, -0.49], [0.68, 1.89, -0.38], [-0.79, -0.17, 1.52]]}, {"site": "Mn2", "mean": 2.04, "tensor": [[1.7, -0.33, -0.27], [-0.42, 2.93, 0.73], [-0.37, 0.63, 1.49]]}, {"site": "Mn3", "mean": 2.36, "tensor": [[1.94, -0.43, -0.12], [-0.44, 2.1, 0.66], [-0.11, 0.11, 3.04]]}, {"site": "C1", "mean": 0.36, "tensor": [[0.39, 0.16, -0.28], [0.08, 0.3, -0.15], [-0.07, -0.14, 0.4]]}, {"site": "C2", "mean": 0.36, "tensor": [[0.16, -0.06, 0.12], [0.02, 0.64, 0.09], [0.07, -0.01, 0.28]]}, {"site": "C3", "mean": 0.34, "tensor": [[0.51, 0, 0.23], [-0.17, 0.2, 0.01], [0.27, 0.03, 0.3]]}, {"site": "As", "mean": 1.3, "tensor": [[0.42, -0.1, 0.15], [-0.08, 2.15, -0.1], [0.26, 0.08, 1.33]]}, {"site": "N1", "mean": -0.67, "tensor": [[-0.84, 0, 0.07], [-0.16, -0.73, 0.25], [-0.09, 0.22, -0.44]]}, {"site": "N2", "mean": -0.58, "tensor": [[-0.74, -0.27, 0.04], [-0.27, -0.67, 0.28], [0.12, 0.01, -0.32]]}, {"site": "N3", "mean": -1.05, "tensor": [[-1.31, 0.05, 0.02], [0.11, -0.84, 0.04], [-0.06, 0.12, -0.99]]}, {"site": "N4", "mean": -1.13, "tensor": [[-1.0, -0.03, 0.11], [-0.1, -1.11, 0.11], [0.19, 0.04, -1.29]]}, {"site": "H1", "mean": 0.34, "tensor": [[0.62, 0.03, -0.12], [0.03, 0.2, -0.06], [-0.07, 0.02, 0.2]]}, {"site": "H2", "mean": 0.02, "tensor": [[0.07, 0.04, 0.02], [0.05, 0.07, 0.02], [0, -0.06, -0.08]]}, {"site": "H3", "mean": 0.0, "tensor": [[-0.07, -0.01, -0.06], [0.01, -0.01, 0.02], [-0.03, 0.01, 0.07]]}, {"site": "H4", "mean": -0.01, "tensor": [[0.08, -0.01, 0.08], [0.03, 0.03, -0.06], [0.09, 0, -0.14]]}, {"site": "H5", "mean": -0.01, "tensor": [[0.04, 0.01, 0], [0.02, -0.17, -0.08], [0.01, -0.02, 0.11]]}, {"site": "H6", "mean": 0.33, "tensor": [[0.54, 0.05, -0.03], [0.01, 0.29, -0.23], [0, -0.19, 0.17]]}, {"site": "H7", "mean": 0.38, "tensor": [[0.43, -0.16, 0.18], [-0.18, 0.13, 0.03], [0.07, 0.08, 0.58]]}, {"site": "H8", "mean": 0.38, "tensor": [[0.28, 0.14, -0.01], [0.19, 0.58, -0.25], [-0.01, -0.11, 0.29]]}, {"site": "H9", "mean": -0.05, "tensor": [[0.01, 0.05, -0.04], [0.04, -0.29, -0.03], [-0.05, 0.09, 0.13]]}, {"site": "H10", "mean": 0.24, "tensor": [[0.26, 0.18, 0.01], [0.21, 0.22, -0.03], [0.05, -0.01, 0.24]]}, {"site": "H11", "mean": 0.01, "tensor": [[0.1, 0.01, 0], [-0.03, 0.17, -0.02], [0.02, -0.06, -0.23]]}, {"site": "H12", "mean": 0.47, "tensor": [[0.46, 0.16, -0.35], [0.33, 0.51, -0.28], [-0.42, -0.17, 0.43]]}, {"site": "H13", "mean": 0.39, "tensor": [[0.1, 0.01, -0.15], [0, 0.25, 0.2], [-0.17, 0.19, 0.83]]}, {"site": "S1", "mean": -1.47, "tensor": [[-1.25, 0.03, 0.09], [0.01, -1.45, -0.06], [0.34, -0.14, -1.7]]}, {"site": "S2", "mean": -1.59, "tensor": [[-1.11, 0.13, 0.11], [0.65, -2.08, 0.31], [0.04, 0.23, -1.57]]}, {"site": "S3", "mean": -1.56, "tensor": [[-1.25, -0.24, 0.24], [-0.7, -1.82, -0.5], [0.07, -0.45, -1.62]]}]}, "structure": {"cell": {"a": 7.681, "b": 7.938, "c": 9.897, "alpha": 74.47, "beta": 70.98, "gamma": 74.62}, "sites": [["Mn", "1a", 0, 0, 0], ["Mn", "1c", 0, 0.5, 0], ["Mn", "1f", 0.5, 0, 0.5], ["C", "2i", 0.0941, 0.97, 0.5179], ["C", "2i", 0.1613, 0.2741, 0.4409], ["C", "2i", 0.3242, 0.3715, 0.3749], ["As", "2i", 0.3777, 0.2, 0.8599], ["N", "2i", 0.1436, 0.7492, 0.1206], ["N", "2i", 0.2236, 0.6155, 0.0326], ["N", "2i", 0.2304, 0.0846, 0.4318], ["N", "2i", 0.4686, 0.2941, 0.4538], ["H", "2i", 0.0418, 0.6997, 0.2073], ["H", "2i", 0.0739, 0.9645, 0.6337], ["H", "2i", 0.0519, 0.3384, 0.3846], ["H", "2i", 0.1028, 0.2817, 0.5564], ["H", "2i", 0.1588, 0.8353, 0.4978], ["H", "2i", 0.2429, 0.7774, 0.1547], ["H", "2i", 0.2631, 0.0777, 0.3242], ["H", "2i", 0.2936, 0.678, 0.9326], ["H", "2i", 0.2723, 0.5142, 0.3756], ["H", "2i", 0.3172, 0.5155, 0.0752], ["H", "2i", 0.3891, 0.3551, 0.2617], ["H", "2i", 0.4144, 0.6533, 0.6057], ["H", "2i", 0.4195, 0.3398, 0.5496], ["S", "2i", 0.1723, 0.1783, 0.0844], ["S", "2i", 0.2171, 0.4554, 0.7532], ["S", "2i", 0.3072, 0.9897, 0.7831]], "relaxed_in": "r²SCAN+rVV10", "starting_structure": "a measured one from the Crystallography Open Database"}, "ground_state": {"method": "r²SCAN+rVV10", "program": "dft", "energy_above_hull_meV_per_atom": 116, "magnetic_order": "ferrimagnetic", "kind_of_order_is_decided_in_this_method": false}, "notes_on_the_results": {"notes": ["The remaining notes are on the crystal's structure and ground state.", "The magnetic order is undecided, since the lowest states are too close to rank with confidence.", "The gap depends on the order: in r²SCAN+rVV10 and on the same k-points, another state, with opposed spins and no net moment, has a gap that is 0.11 eV wider."]}, "run_times": {"this_property": ["HSE06 single point (51 atoms, 12 k-points, spin-polarised): 96 s on 16 vCPUs (Intel Xeon).", "HSE06 DFPT permittivity and Born charges with their ground state (51 atoms, 12 k-points, further k-points of its own for the field's response, spin-polarised): 14 min on 32 vCPUs (Intel Xeon).", "Together these used 8.1 vCPU-hours."]}}